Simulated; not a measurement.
{"formula": "Sr2InNbO6", "space_group": "P2_1/c", "property": "point defect", "of": {"defect": "La on Sr's site"}, "method": {"name": "r²SCAN supercell at one k-point, searched from several starting structures in PBEsol, corrected for its size, and set against HSE06's band edges", "program": "VASP 6.6.1, with our DFT code for the band edges and the permittivity, and pydefect 0.10.1 for the correction", "known_error": "Twenty donors' levels were 0.15 eV from measured ones on average, but the seven deeper than 0.1 eV were 0.4 off and the worst 1.4; formation energies were 0.5 eV off for Schottky and Frenkel pairs, nearly all in halides, and a like calculation of neutral oxygen vacancies was 0.8 eV off."}, "notes": ["Charges from +1 to −1 were calculated, in a supercell of 80 atoms whose images lie 11.5 Å apart. There, at one mean-value k-point, away from Γ, VASP relaxed ten defect structures with PBEsol, and then, with r²SCAN, the best at each charge that the defect held. A relaxation stops, often at its first step in the second functional, once it is predicted to gain under 4 meV more in the first or 8 meV in the second, and that gain is counted. One that runs out of steps may have up to 50 meV left. The size correction (after Kumagai and Oba) uses a static permittivity of 23 to 26 by axis.", "Only the nearest neighbours are listed, so longer bonds may be left out. In such a compound of Nb, HSE06's gap may be too wide as well as too narrow, and the levels' depths err with it. The edges' error also passes into the formation energies of charged states, and of those with a shallow or localised carrier.", "The remaining notes are on the crystal's structure and ground state.", "In a wide-gap oxide of Ti, V, Nb, Ta, Mo or W, the gap in r²SCAN is typically 0 to 15% below the measured edge of absorption, by our tests."], "caution": "Some of these results are doubtful; see the notes after them.", "structure": {"cell": {"a": 5.734, "b": 5.769, "c": 9.947, "beta": 125.29}, "sites": [["Sr", "4e", 0.2435, 0.0303, 0.7496], ["In", "2a", 0, 0, 0], ["Nb", "2d", 0.5, 0, 0.5], ["O", "4e", 0.1909, 0.206, 0.4646], ["O", "4e", 0.2579, 0.7257, 0.4623], ["O", "4e", 0.33, 0.0162, 0.2605]], "relaxed_in": "r²SCAN", "starting_structure": "a measured one from the Crystallography Open Database"}, "values": {"host_band_gap_eV": 5.28, "stable_charges": [1, 0], "further_charges_may_be_stable": true, "transition_levels": [{"charges": "+1/0", "above_valence_band_eV": 4.39, "below_conduction_band_eV": 0.89, "kind": "electron localised at the defect"}], "formation_energy_with_fermi_level_at_valence_band_top_eV": {"+1": -3.43, "0": 0.96}, "formation_energy_with_fermi_level_in_mid_gap_eV": -0.79, "growth_for_these_energies": {"favours_the_defect": "most", "chemical_potentials_from_elements_at_0_K_eV": {"La": -4.76, "Sr": -3.51}, "in_equilibrium_with": ["elemental In", "solid InO from Alexandria", "solid LaNbO₄ from the Materials Project", "solid La₃NbO₇ from the Materials Project"]}, "unpaired_electrons": {"+1": 0, "0": 1}, "capture_of_a_carrier": {"charge_before": 0, "captures": "hole", "zero_phonon_line_eV": 4.39, "relaxation_energy_eV": 0.88, "mean_phonon_energy_meV": 76, "huang_rhys_factor": 11.5, "classical_barrier_to_nonradiative_capture_eV": 3.53, "emission_peak_if_radiative_eV": 3.51, "emission_width_at_300_K_eV": 0.64}}, "ground_state": {"method": "r²SCAN", "program": "our DFT code", "energy_above_hull_meV_per_atom": 0, "magnetic_order": "none"}, "notes_on_the_results": {"notes": ["Aligned by the mean electrostatic potential, HSE06's valence-band top lies 0.75 eV below r²SCAN's, and its conduction-band bottom 0.35 eV above r²SCAN's, whose gap is 4.18 eV with the supercell's settings. Unless it is said below, a deep level stays put while those edges move, so its depth changes by that edge's shift.", "At the level (+1/0) the electron is localised on a single Nb (one with 6 O neighbours). Its energy is taken from the orbital that it fills, in the distorted cell with that orbital empty, since r²SCAN would spread it out, and moves with the conduction-band bottom from r²SCAN to HSE06. It isn't known whether the defect can turn negative, since no starting structure put a second electron into the first one's distortion.", "At a charge of +1, it has 8 O at 2.42 to 2.81 Å, where Sr had 8 O at 2.52 to 2.86 Å. At a charge of 0 the defect has the localised electron. 73% of its orbital is on one Nb. The Nb's 6 bonds to O, of 1.98 to 2.03 Å, lengthen by between 0.04 and 0.06 Å. Farther out, one La at 3.39 Å moves most, by 0.13 Å inwards.", "At a charge of 0 the defect can capture a hole from the valence-band top, which frees 4.39 eV. The atoms then move, by 2.3 amu^½ Å in mass-weighted distance, and give 0.88 eV to phonons, so the emission peaks at 3.51 eV. Of that relaxation, 0.33 eV is the correction for the cell's size, mostly for the ions' polarisation beyond it. The motion and its forces are only those within the cell. By the forces that set off that motion, the phonons' mean energy is 76 meV, and so the Huang–Rhys factor is 11. That makes the band 0.61 eV wide at half its height in the cold, and 0.64 eV at 300 K. The two states' parabolas cross 3.5 eV up, which is the classical barrier to capture without light. Any error in HSE06's gap passes into these energies. Stiff modes rule the phonons' mean energy, so the Huang–Rhys factor is a lower bound. The hole is taken from its band's edge, though by this method it first traps itself in this crystal, by 0.59 eV, which would lower the zero-phonon line by as much. In our tests in GaN, this method's emission peaks were 0.15 to 0.9 eV too low.", "Where La has a partly filled d or f shell, its levels are less sure, since r²SCAN misplaces such a shell. At a charge of −1 the extra electrons spread widely from each of the search's usual starting structures that settled in PBEsol, whose conduction band lies too low. So four distorted starting structures were relaxed again at a k-point where that band lies 0.06 eV higher. None gave a settled structure with those electrons localised in the gap. A DX centre isn't ruled out.", "By this method an electron also traps itself in the perfect crystal, by 0.60 eV, so no more than the rest of its depth binds it to the defect.", "O₂ is taken as no richer than at 1000 K and 1 bar, and all else is at 0 K. With the Fermi level less than 3.43 eV above the valence-band top its energy is below zero, so it would form until it had pushed the Fermi level back.", "The remaining notes are on the crystal's structure and ground state.", "Learned potentials relaxed some other structures of this formula and put them higher, and DFT didn't calculate them, so one may still be lower."]}, "run_times": {"this_property": ["Our DFT code, r²SCAN single point (20 atoms, 36 k-points): 15 s on 4 vCPUs (AMD EPYC).", "Our DFT code, HSE06 single point with band energies (20 atoms, 24 k-points, bands at 5 k-points): 77 s on 16 vCPUs (AMD EPYC).", "Our DFT code, r²SCAN single point with band energies (20 atoms, 64 k-points, bands at 4 k-points): 15 s on 4 vCPUs (AMD EPYC).", "Our DFT code, r²SCAN DFPT Γ-point phonons, permittivity and Born charges with their ground state (20 atoms, 36 k-points, further k-points of its own for the field's response): 1.8 min on 16 vCPUs (Intel Xeon).", "pydefect, finite-size charge corrections, 15 runs: 2 to 4 s each on 4 vCPUs, summing to 45 s.", "Its runs, timed or not, include those on the perfect crystal, and any on an element, but not those behind its hull of competing phases."]}}